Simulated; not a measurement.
{"formula": "K2PtCl6", "space_group": "I4/m", "property": "electric field gradients and quadrupole couplings", "method": {"name": "r²SCAN+rVV10", "program": "dft", "known_error": "In our tests on 74 crystals, 83 quadrupole couplings of various elements lay typically 10% from the measured ones, and within 25% four times in five, though small ones can be far off."}, "notes": ["The gradients are for atoms at rest. Vzz is the tensor's principal value of largest size. A coupling is the size of eQVzz/h, for the isotope's tabulated quadrupole moment Q (Stone, IAEA, INDC(NDS)-0833, 2021). A site's number counts its element's sites in the structure's order.", "Spin–orbit coupling is left out, which can move the gradients at and beside Pt. In our tests it moved some heavy elements' by next to nothing, and Bi's in Bi₂Se₃ by over half.", "The remaining notes are on the crystal's structure and ground state.", "In our tests on compounds of Rh, Ir, Pd, Pt or Au with oxygen or a halogen, the gap in r²SCAN+rVV10 was typically 30 to 50% narrower than HSE06's, which may itself be too wide.", "With spin–orbit coupling a gap in r²SCAN+rVV10 is usually too narrow, so it needn't be nearer the real one than the gap without."], "structure": {"cell": {"a": 6.814, "c": 9.717}, "sites": [["K", "4d", 0, 0.5, 0.25], ["Pt", "2a", 0, 0, 0], ["Cl", "4e", 0, 0, 0.2395], ["Cl", "8h", 0.2253, 0.2566, 0]], "relaxed_in": "r²SCAN+rVV10", "starting_structure": "a calculated one from the Open Quantum Materials Database"}, "values": {"sites": {"K": {"Vzz_1e21_V_per_m2": -0.118, "asymmetry": 0.0, "isotope": "39K", "quadrupole_coupling_size_MHz": 0.172, "highest_NQR_line_MHz": 0.086}, "Pt": {"Vzz_1e21_V_per_m2": null}, "Cl1": {"Vzz_1e21_V_per_m2": 26.4, "asymmetry": 0.0, "Vzz_axis": "along c (towards a neighbouring Pt)", "isotope": "35Cl", "quadrupole_coupling_size_MHz": 52.2, "highest_NQR_line_MHz": 26.1}, "Cl2": {"Vzz_1e21_V_per_m2": 26.5, "asymmetry": 0.01, "Vzz_axis": "at right angles to c (towards a neighbouring Pt)", "isotope": "35Cl", "quadrupole_coupling_size_MHz": 52.4, "highest_NQR_line_MHz": 26.2}}}, "ground_state": {"method": "r²SCAN+rVV10", "program": "dft", "energy_above_hull_meV_per_atom": 0, "magnetic_order": "none"}, "notes_on_the_results": {"notes": ["In 10²¹ V/m², Vzz comes out as +0.2 (asymmetry 0.00) at Pt. That isn't given as a value, since it's what is left of large parts that cancel, on which our codes have disagreed.", "By Löwdin's projections, Cl1's p orbital along the axis of Vzz holds 1.52 electrons, and the two across it 1.96 each on average; Cl2's p orbital along the axis of Vzz holds 1.52 electrons, and the two across it 1.96 each on average. These counts move charge from anions to cations, so they compare only between sites with like neighbours, and to about 0.03 electron. In our tests such counts followed large changes of a gradient, but not always those of about 10%."]}, "run_times": {"this_property": ["r²SCAN+rVV10 single point with electric field gradients (9 atoms, 200 k-points): 21 s on 4 vCPUs (Intel Xeon).", "r²SCAN+rVV10 single point (9 atoms, 200 k-points): 29 s on 4 vCPUs (Intel Xeon).", "Together these used 3.3 vCPU-minutes."]}}